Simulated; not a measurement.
{"formula": "Ni4Si", "space_group": "I4/m", "property": "relaxed structure and formation energy", "method": {"name": "r²SCAN", "program": "dft", "known_error": "On alloys and other crystals with few anions or none in our tests, it missed measured formation enthalpies by 0.05 eV per atom and volumes by 1.5% on average. Its competing phases and elements may have used one too. Put on one zero, their energies agreed within 0.13 meV per atom in nine of ten, but about one magnetic run in fifty ended in another state."}, "notes": ["The hull is built from a list of measured and predicted phases of these elements, in the same method. Most of those were relaxed by a learned potential and then loosely by DFT, which in a few left the potential's cell as it was.", "In our tests the cohesive energies of 22 transition metals missed by 0.4 eV per atom on average, and a compound carries its elements' errors in proportion.", "The states at the Fermi level are averaged over about 0.1 eV.", "The formation energy is relative to ferromagnetic fcc Ni and diamond Si.", "Our list of phases has no other structure of this formula, so none was compared."], "structure": {"cell": {"a": 5.425, "c": 3.543}, "sites": [["Ni", "8h", 0.1994, 0.3971, 0], ["Si", "2a", 0, 0, 0]], "relaxed_in": "r²SCAN", "before_relaxation": {"source": "a calculated one from the Alexandria database", "space_group": "C2/m", "cell": {"a": 7.004, "b": 3.853, "c": 4.804, "beta": 122.97}, "sites": [["Ni", "4i", 0.1889, 0, 0.5718], ["Ni", "4i", 0.3957, 0, 0.1822], ["Si", "2a", 0, 0, 0]]}}, "values": {"formation_energy_eV_per_atom": -0.292, "energy_above_hull_meV_per_atom": 57, "cohesive_energy_eV_per_atom": 4.95, "band_gap_eV": 0.0, "states_at_fermi_level_per_eV_per_atom": 0.88, "unenhanced_sommerfeld_coefficient_mJ_per_K2_per_mol_of_atoms": 2.08, "density_g_per_cm3": 8.37, "volume_Å3_per_atom": 10.42, "magnetic_order": "none", "dimensions_of_bonding": 3, "is_polar": false, "nearest_neighbours_Å": {"Ni–Si": 2.41}, "neighbours": {"Ni": "3 Si (1 at 2.41 and 2 at 2.47 Å) and 9 Ni at 2.43 to 2.47 Å [cuboctahedron]", "Si": "12 Ni (4 at 2.41 and 8 at 2.47 Å) [cuboctahedron]"}, "shortest_distances_of_other_pairs_Å": {"Si–Si": 3.54}, "lowest_mixture_of_other_formulas": [{"formula": "Ni3Si", "space_group": "Pm-3m", "share_of_atoms": 0.8, "formation_energy_eV_per_atom": -0.437, "structure_is_from": "the Materials Project"}, {"formula": "Ni", "share_of_atoms": 0.2}], "energy_above_that_mixture_meV_per_atom": 57}, "notes_on_the_results": {"notes": ["DFT reaches this structure both by itself and after a learned potential has taken the relaxation's first steps. No distortion of lower symmetry was looked for, except any that an order of spins or orbitals brings, so the crystal may be unstable against one.", "The crystal's relaxation began in space group C2/m with 5 atoms in the primitive cell, and ended within 0.03 Å of the higher symmetry of space group I4/m.", "The relaxed crystal is itself among the listed phases, one from Alexandria.", "Weak moments appear on a coarse mesh of k-points, but not on the finest."]}, "run_times": {"relaxation_and_ground_state": ["The learned potential PET-OMat, first guess at the structure, which DFT may not use (5 atoms): 9 s on 4 vCPUs (Intel Xeon).", "r²SCAN single point, 13 runs: from 7 s (5 atoms, 864 k-points, light settings) to 61 s (5 atoms, 2,048 k-points, spin-polarised) on 4 vCPUs (AMD EPYC), summing to 5.0 min.", "r²SCAN single point (10 atoms, 432 k-points, spin-polarised, light settings): 11 s on 16 vCPUs (AMD EPYC).", "r²SCAN relaxation, 8 runs (5 atoms): from 10 s (288 k-points, spin-polarised, 4 steps) to 27 s (768 k-points, spin-polarised, 6 steps) on 16 vCPUs (AMD EPYC), summing to 1.9 min.", "r²SCAN single point with band energies (5 atoms, 864 k-points, bands at 537 k-points): 18 s on 4 vCPUs (AMD EPYC).", "Together these used 55 vCPU-minutes."]}}